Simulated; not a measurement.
{"formula": "Ca3Ir4Ge4", "space_group": "I-43m", "property": "orbital make-up of the electronic states", "method": {"name": "r²SCAN, with Löwdin's projections of the states", "program": "our DFT code", "known_error": "In our tests on 61 crystals, our DFT code and VASP agreed within 0.05 eV on a centre and 1 point on a share nine times in ten, but another choice of orbitals often changes a share by 10 to 60% of itself, and typically moves a centre by 0.1 eV, or by 0.3 for an early metal's d and 0.7 for a metal's p."}, "notes": ["Our DFT code projects the states on free atoms' orbitals, made orthogonal by Löwdin's method, and our own script averages over energy, so counts and shares are approximate.", "A shell's centre is the mean energy of the middle 80% of its filled states, over all its element's atoms, and its marks are the means around their 10% and 90% points. Its count includes its share of the bonds, so a formally empty shell has one too.", "Energies are from the Fermi level, and states are counted down to −12 eV, or −17 for Ge 4s and Ge 4p. A shell may have gaps between its marks, so its centre is a mean and needn't be a level. Weight in a distant band can pull a mark far out, and the centre too.", "Densities of states are of both spins, and are converged to about 5%, except beside narrow peaks and in dips. Those at the Fermi level are averaged over about 0.1 eV, so beside a steep edge they take in its tail.", "The rest of the states lies in shells that aren't named, such as most elements' outer s, or in no orbital, as between the atoms. Most metals' empty p shells aren't projected on, so their neighbours' counts and shares take in part of that weight.", "The empty d shell of Ca is projected on for the shares, and not for the counts.", "The d shell of Ca is wide enough to take in part of the neighbours' states, so its weight at the Fermi level can be too high.", "These states are calculated without spin–orbit coupling, which would split Ir 5d."], "values": {"filled_shells": {"Ir 5d": {"electrons_per_atom": 8.2, "centre_eV": -3.05, "lower_mark_eV": -5.5, "upper_mark_eV": -1.1}, "Ge 4s": {"electrons_per_atom": 1.5, "centre_eV": -9.3, "lower_mark_eV": -10.6, "upper_mark_eV": -4.1}, "Ge 4p": {"electrons_per_atom": 3.1, "centre_eV": -3.6, "lower_mark_eV": -5.8, "upper_mark_eV": -0.9}}, "states_at_the_fermi_level_per_eV_per_atom": 0.59, "mean_states_per_eV_per_atom_in_ranges_from_the_fermi_level": {"−1.5 to 0 eV": 0.5, "−0.3 to 0 eV": 0.52, "0 to 0.3 eV": 0.32, "0 to 1.5 eV": 0.34}, "shares_at_the_fermi_level_percent": {"Ir 5d": 38, "Ge 4p": 26, "Ca 3d": 19, "Ge 4s": 4, "the rest": 14}, "states_at_the_fermi_level_per_eV_per_atom_of_its_element": {"Ca 3d": 0.4, "Ir 5d": 0.61, "Ge 4s": 0.064, "Ge 4p": 0.42}}, "structure": {"cell": {"a": 7.583}, "sites": [["Ca", "6b", 0, 0.5, 0.5], ["Ir", "8c", 0.1346, 0.1346, 0.1346], ["Ge", "8c", 0.3132, 0.3132, 0.3132]], "relaxed_in": "r²SCAN", "starting_structure": "a calculated one from the Materials Project"}, "ground_state": {"method": "r²SCAN", "program": "our DFT code", "energy_above_hull_meV_per_atom": 0, "magnetic_order": "none"}, "notes_on_the_results": {"notes": ["Within 1.5 eV of the Fermi level the density of states, per eV and atom and averaged over about 0.1 eV, is highest (1.21) at +1.35 eV. Unaveraged, it is under 0.002, as in a gap or a very light band, from about +0.84 to +1.14 eV."]}, "run_times": {"this_property": ["Our DFT code, r²SCAN single point with density of states, 2 runs (11 atoms, 7×7×7 k-mesh, 12×12×12 k-mesh for the density of states): 19 to 21 s each on 16 vCPUs.", "Of these, the runs added for the analysis of the shells used 5.1 vCPU-minutes.", "Of these, the runs added for the analysis of the Fermi level used 5.6 vCPU-minutes."]}}